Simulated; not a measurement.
{"formula": "MgCr2F12", "space_group": "P-1", "property": "one free layer's structure and bands, and the energy to peel it off the crystal", "method": {"name": "r²SCAN+U+rVV10 (U = 1 eV on Cr), with HSE06 for the gap that is marked so", "program": "dft", "known_error": "Layers with moments or a Hubbard U are all but untested against measurement, and in our tests of r²SCAN+rVV10 on others its exfoliation energies lay within the wide scatter of measurements for three crystals and 35% under the one measurement for a fourth, the gaps of 11 monolayers were on average a fifth narrower than tunnelling spectra give on a substrate (which itself narrows them), and the ionisation energies of three dichalcogenides were within 0.15 eV of the usual values on a substrate, so that with the narrow gaps their affinities came out 0.4 to 0.6 eV too large, while wide-gap BN's ionisation energy was 1.5 eV too small. Those tests were all without HSE06."}, "notes": ["Here k is in the reciprocal vectors of the layer's cell.", "The layer's gap and levels depend on the Hubbard U, and on the program: in our tests on three such layers, two programs' gaps differed by 0.03 to 0.5 eV.", "The layer's values leave out spin–orbit coupling.", "The free layer keeps the order of spins that it has within the crystal, and no other was tried.", "The shortest contact between the crystal's layers is F–F.", "The layer was relaxed with about 14 Å of vacuum between its images, keeping its symmetry, and wasn't tested for distortions or unstable vibrations. Its cell is converged to about 0.3% by its stress, with any steps made between relaxations in fixed cells.", "The space group and the ground state are the bulk crystal's, as are the sizes of the errors in the later notes, though their warnings about the method hold for the layer too.", "The remaining notes are on the crystal's structure and ground state.", "In our tests on five chlorides and bromides, the gap in r²SCAN with a U was up to 1.5 eV too narrow. We have tested no fluoride, whose gap may be several eV too narrow.", "r²SCAN+U+rVV10 can choose the wrong magnetic order, or give one to a crystal that really has none."], "caution": "Some of these results are doubtful; see the notes after them.", "values": {"exfoliation_energy_meV_per_Å2": 16.5, "exfoliation_energy_meV_per_atom": 24, "layer_band_gap_eV": 0.93, "layer_gap_is_direct": null, "layer_least_direct_gap_within_one_spin_eV": 0.97, "layer_least_direct_gap_at": "k = (0.5, 0)", "layer_band_gap_hse06_eV": 2.89, "layer_ionisation_energy_eV": 9.39, "layer_electron_affinity_eV": 8.46, "layer_magnetic_order": "ferromagnetic", "layer_net_moment_μB_per_formula_unit": 2.0, "layer_thickness_between_outermost_nuclei_Å": 7.03, "layer_strain_when_freed_percent": {"least": -0.2, "greatest": 0.0}, "layer_spacing_in_the_crystal_Å": 7.98, "shortest_contact_between_layers_Å": 2.73}, "structure": {"free_layer": {"layer_group_in_its_standard_setting": "p-1", "cell": {"a": 4.824, "b": 5.128, "gamma": 116.85}, "columns": ["element", "x", "y", "height_Å", "moment_within_its_sphere_μB"], "atoms": [["Mg", 0.0, 0.0, 0.0, 0.0], ["Cr", 0.6676, 0.364, -2.12, 0.84], ["Cr", 0.3324, 0.636, 2.12, 0.84], ["F", 0.8977, 0.4885, -3.514, 0.02], ["F", 0.4059, 0.0626, -2.942, -0.02], ["F", 0.4947, 0.5853, -2.356, -0.03], ["F", 0.8777, 0.1625, -1.575, -0.01], ["F", 0.9547, 0.6596, -1.087, 0.0], ["F", 0.4341, 0.2206, -0.576, 0.01], ["F", 0.5659, 0.7794, 0.576, 0.01], ["F", 0.0453, 0.3404, 1.087, 0.0], ["F", 0.1223, 0.8375, 1.575, -0.01], ["F", 0.5053, 0.4147, 2.356, -0.03], ["F", 0.5941, 0.9374, 2.942, -0.02], ["F", 0.1023, 0.5115, 3.514, 0.02]], "relaxed_in": "r²SCAN+U+rVV10 (U = 1 eV on Cr)"}, "bulk_crystal": {"cell": {"a": 4.826, "b": 5.137, "c": 8.363, "alpha": 74.29, "beta": 89.72, "gamma": 63.17}, "sites": [["Mg", "1a", 0, 0, 0], ["Cr", "2i", 0.2661, 0.5094, 0.7357], ["F", "2i", 0.0092, 0.7369, 0.8632], ["F", "2i", 0.0072, 0.2719, 0.4403], ["F", "2i", 0.072, 0.2725, 0.8034], ["F", "2i", 0.4337, 0.7437, 0.7068], ["F", "2i", 0.4533, 0.7403, 0.0701], ["F", "2i", 0.5025, 0.2625, 0.6337]], "relaxed_in": "r²SCAN+U+rVV10 (U = 1 eV on Cr)", "starting_structure": "a calculated one from the Materials Project"}}, "ground_state": {"method": "r²SCAN+U+rVV10", "program": "dft", "energy_above_hull_meV_per_atom": 0, "magnetic_order": "ferromagnetic", "kind_of_order_is_decided_in_this_method": false}, "notes_on_the_results": {"notes": ["The layer's gap comes out indirect, with its valence top at a point near k = (0.57, −0.2) and its conduction bottom at Γ, but by under 0.1 eV, too little for the method to settle.", "In HSE06, by the DFT code, at the same positions and without spin–orbit coupling, the layer's gap is 2.89 eV. The crystal's gap in HSE06 is 2.75 eV.", "Its electrons with a Hubbard U keep the orbitals that they fill in the crystal.", "The remaining notes are on the crystal's structure and ground state.", "The magnetic order is undecided, since the lowest states are too close to rank with confidence.", "The gap depends on the order: in r²SCAN+U+rVV10 and on the same k-points, another state, with opposed spins and no net moment, has a gap that is 0.06 eV wider."]}, "run_times": {"this_property": ["r²SCAN+U+rVV10 single point, 8 runs (15 atoms, spin-polarised): from 19 s to 32 s (both of those: 210 k-points) on 16 vCPUs (AMD EPYC), summing to 3.1 min.", "r²SCAN+U+rVV10 relaxation in a fixed cell, 5 runs (15 atoms, 42 k-points, spin-polarised, cell with vacuum): from 32 s to 52 s (both of those: 5 steps) on 16 vCPUs (AMD EPYC), summing to 3.2 min.", "r²SCAN+U+rVV10 single point with band energies, 2 runs (15 atoms, 42 k-points, spin-polarised, cell with vacuum): 63 s (bands at 102 k-points) and 72 s (bands at 151 k-points) on 16 vCPUs (AMD EPYC).", "HSE06 single point with band energies, 2 runs (15 atoms, spin-polarised): 63 s (48 k-points, bands at 2 k-points) and 74 s (20 k-points, bands at 7 k-points, cell with vacuum) on 16 vCPUs (AMD EPYC).", "Together these used 2.9 vCPU-hours."]}}